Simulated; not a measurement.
{"formula": "CrPd4Cu3", "space_group": "P4/mmm", "property": "orbital make-up of the electronic states", "method": {"name": "r²SCAN, with Löwdin's projections of the states", "program": "our DFT code", "known_error": "In our tests on 61 crystals, our DFT code and VASP agreed within 0.05 eV on a centre and 1 point on a share nine times in ten, but another choice of orbitals often changes a share by 10 to 60% of itself, and typically moves a centre by 0.1 eV, or by 0.3 for an early metal's d and 0.7 for a metal's p."}, "notes": ["Our DFT code projects the states on free atoms' orbitals, made orthogonal by Löwdin's method, and our own script averages over energy, so counts and shares are approximate.", "A shell's centre is the mean energy of the middle 80% of its filled states, over all its element's atoms, and its marks are the means around their 10% and 90% points. Its count includes its share of the bonds, so a formally empty shell has one too.", "Energies are from the Fermi level, and states are counted down to −12 eV, or −17 for Cr 3d. A shell may have gaps between its marks, so its centre is a mean and needn't be a level. Weight in a distant band can pull a mark far out, and the centre too.", "Densities of states are of both spins, and are converged to about 5%, except beside narrow peaks and in dips. Those at the Fermi level are averaged over about 0.1 eV, so beside a steep edge they take in its tail.", "The rest of the states lies in shells that aren't named, such as most elements' outer s, or in no orbital, as between the atoms. Most metals' empty p shells aren't projected on, so their neighbours' counts and shares take in part of that weight.", "The remaining notes are on the crystal's structure and ground state.", "r²SCAN can give a metal moments that are too large, or that the real one lacks, and can choose the wrong order."], "caution": "The crystal's structure or ground state is in some doubt; see the notes after the results.", "structure": {"cell": {"a": 4.177, "c": 6.223}, "sites": [["Cr", "1a", 0, 0, 0], ["Pd", "4i", 0, 0.5, 0.2543], ["Cu", "1b", 0, 0, 0.5], ["Cu", "1c", 0.5, 0.5, 0], ["Cu", "1d", 0.5, 0.5, 0.5]], "relaxed_in": "r²SCAN", "starting_structure": "a calculated one from the Alexandria database"}, "values": {"filled_shells": {"Cr 3d": {"electrons_per_atom": 4.8, "centre_eV": -1.84, "lower_mark_eV": -4.4, "upper_mark_eV": -0.3}, "Pd 4d": {"electrons_per_atom": 9.4, "centre_eV": -2.89, "lower_mark_eV": -4.7, "upper_mark_eV": -0.9}, "Cu 3d": {"electrons_per_atom": 9.8, "centre_eV": -2.14, "lower_mark_eV": -3.9, "upper_mark_eV": -1.0}}, "states_at_the_fermi_level_per_eV_per_atom": 0.48, "mean_states_per_eV_per_atom_in_ranges_from_the_fermi_level": {"−1.5 to 0 eV": 1.74, "−0.3 to 0 eV": 0.54, "0 to 0.3 eV": 0.39, "0 to 1.5 eV": 0.33}, "shares_at_the_fermi_level_percent": {"Pd 4d": 34, "Cr 3d": 34, "Cu 3d": 14, "the rest": 18}, "states_at_the_fermi_level_per_eV_per_atom_of_its_element": {"Cr 3d": 1.3, "Pd 4d": 0.33, "Cu 3d": 0.18}}, "ground_state": {"method": "r²SCAN", "program": "our DFT code", "energy_above_hull_meV_per_atom": 0, "magnetic_order": "antiferromagnetic"}, "notes_on_the_results": {"notes": ["Within 1.5 eV of the Fermi level the density of states, per eV and atom and averaged over about 0.1 eV, is highest (4.02) at the lower end of that range. Within 1.5 eV of the Fermi level it is lowest (0.29) at +0.45 eV.", "The remaining notes are on the crystal's structure and ground state.", "The crystal's relaxation moved far from the starting structure.", "The crystal's relaxation began in space group Pmma with 16 atoms in the primitive cell, and ended within 0.03 Å of the higher symmetry of space group P4/mmm."]}, "run_times": {"this_property": ["Our DFT code, r²SCAN single point with density of states (32 atoms, 5×5×5 k-mesh, 800-point k-mesh for the density of states, spin-polarised): 4.1 min on 16 vCPUs (AMD EPYC)."]}}